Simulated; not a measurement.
{"formula": "Ta2W5Mo5", "space_group": "C2/m", "property": "electric field gradients and quadrupole couplings", "method": {"name": "r²SCAN", "program": "dft", "known_error": "In our tests on 74 crystals, 83 quadrupole couplings of various elements lay typically 10% from the measured ones, and within 25% four times in five, though small ones can be far off."}, "notes": ["The gradients are for atoms at rest. Vzz is the tensor's principal value of largest size. A coupling is the size of eQVzz/h, for the isotope's tabulated quadrupole moment Q (Stone, IAEA, INDC(NDS)-0833, 2021). A site's number counts its element's sites in the structure's order.", "Spin–orbit coupling is left out, which can move the gradients at and beside Ta and W. In our tests it moved some heavy elements' by next to nothing, and Bi's in Bi₂Se₃ by over half.", "We haven't compared a gradient at W1, W2 and W3 with measurement, so the known error doesn't cover it."], "caution": "Some of these results are doubtful; see the notes after them.", "structure": {"cell": {"a": 13.475, "b": 3.18, "c": 10.063, "beta": 116.5}, "sites": [["Ta", "4i", 0.4163, 0, 0.7501], ["W", "2a", 0, 0, 0], ["W", "4i", 0.0857, 0, 0.7502], ["W", "4i", 0.1674, 0, 0.503], ["Mo", "2d", 0, 0.5, 0.5], ["Mo", "4i", 0.2522, 0, 0.2502], ["Mo", "4i", 0.3332, 0, 0.0004]], "relaxed_in": "r²SCAN", "starting_structure": "a calculated one from the Alexandria database"}, "values": {"sites": {"Ta": {"Vzz_1e21_V_per_m2": 4.06, "asymmetry": 0.94, "isotope": "181Ta", "quadrupole_coupling_size_MHz": 311, "highest_NQR_line_MHz": 60.2}, "W1": {"Vzz_1e21_V_per_m2": 2.89, "asymmetry": 0.32}, "W2": {"Vzz_1e21_V_per_m2": -1.03, "asymmetry": 0.81}, "W3": {"Vzz_1e21_V_per_m2": -2.43, "asymmetry": 0.25}, "Mo1": {"Vzz_1e21_V_per_m2": -1.33, "asymmetry": 0.69, "Vzz_axis": "at 54° to its shortest bond (to W)", "isotope": "95Mo", "quadrupole_coupling_size_MHz": 0.709, "highest_NQR_line_MHz": 0.197}, "Mo2": {"Vzz_1e21_V_per_m2": 0.5, "asymmetry": 0.9, "Vzz_axis": "at 52° to its shortest bond (to W)", "isotope": "95Mo", "quadrupole_coupling_size_MHz": 0.268, "highest_NQR_line_MHz": 0.072}, "Mo3": {"Vzz_1e21_V_per_m2": 1.17, "asymmetry": 0.69, "Vzz_axis": "along b", "isotope": "95Mo", "quadrupole_coupling_size_MHz": 0.622, "highest_NQR_line_MHz": 0.173}}}, "ground_state": {"method": "r²SCAN", "program": "dft", "energy_above_hull_meV_per_atom": 27, "magnetic_order": "none"}, "notes_on_the_results": {"notes": ["At Mo1, a coarser mesh of k-points changes the gradient by 9%.", "At Mo2, a coarser mesh of k-points changes the gradient by 20%.", "At Mo3, a coarser mesh of k-points changes the gradient by 10%.", "By Löwdin's projections, Mo1's d orbitals hold 5.30 electrons, and dxy + dx²−y² − (dxz + dyz)/2 − dz² is 0.00, with z along the axis of Vzz; Mo2's d orbitals hold 5.32 electrons, and dxy + dx²−y² − (dxz + dyz)/2 − dz² is 0.00, with z along the axis of Vzz; Mo3's d orbitals hold 5.25 electrons, and dxy + dx²−y² − (dxz + dyz)/2 − dz² is 0.00, with z along the axis of Vzz. These counts move charge from anions to cations, so they compare only between sites with like neighbours, and to about 0.03 electron. A positive imbalance makes Vzz more positive, but uneven p orbitals, which aren't counted, often outweigh it.", "At Ta, W1, W2 and W3, a coarser mesh of k-points may change the gradient by up to a quarter, or by 0.04 × 10²¹ V/m² where it is small.", "Where the asymmetry is near 1, Vzz's sign and axis say little."]}, "run_times": {"this_property": ["r²SCAN single point with electric field gradients, 2 runs (12 atoms): 14 s (480 k-points) and 21 s (960 k-points) on 16 vCPUs (AMD EPYC).", "r²SCAN single point (12 atoms, 480 k-points): 20 s on 16 vCPUs (AMD EPYC).", "Together these used 15 vCPU-minutes."]}}